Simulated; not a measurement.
{"formula": "Sr2CdGe2OS6", "space_group": "P-42_1m", "property": "relaxed structure and ground state", "method": {"name": "PBEsol", "program": "VASP 6.6.1", "in_general": "The crystal is relaxed with density functional theory in VASP, a plane-wave PAW code, using PBEsol, a GGA functional, with spin. DFT starts from a learned potential's guess (PET-MAD or PET-OMat) where that lies near the starting structure, and from the starting structure too where the guess goes far. A few collinear magnetic orders are tried wherever a moment survives, and the relaxation keeps the starting symmetry unless such an order lowers it. All this is at 0 K, for perfectly ordered crystals, without zero-point energy, spin–orbit coupling, a Hubbard U or long-range dispersion forces. VASP gives the energies, forces and stresses, and our own optimiser moves the atoms and the cell, with the stress corrected for the finite cutoff."}, "values": {"volume_Å3_per_atom": 23.57, "density_g_per_cm3": 3.77, "formation_energy_eV_per_atom": -1.252, "band_gap_eV": 2.33, "least_direct_gap_eV": 2.41, "magnetic_order": "none"}, "structure": {"cell": {"a": 9.59, "c": 6.15}, "sites": [["Sr", "4e", 0.1544, 0.6544, 0.4888], ["Cd", "2a", 0, 0, 0], ["Ge", "4e", 0.375, 0.875, 0.0944], ["O", "2c", 0, 0.5, 0.7837], ["S", "4e", 0.3657, 0.8657, 0.7441], ["S", "8f", 0.0633, 0.1824, 0.7301]], "relaxed_in": "PBEsol", "starting_structure": "a measured one from the Crystallography Open Database", "before_relaxation": {"space_group": "P-42_1m", "cell": {"a": 9.608, "c": 6.208}, "sites": [["Sr", "4e", 0.1563, 0.6563, 0.4885], ["Cd", "2a", 0, 0, 0], ["Ge", "4e", 0.3757, 0.8757, 0.0952], ["O", "2c", 0, 0.5, 0.7896], ["S", "4e", 0.3658, 0.8658, 0.75], ["S", "8f", 0.0624, 0.1842, 0.734]]}}, "measured": ["The calculation began from the structure of COD 7245028 (Tian et al., RSC Advances, 2022, doi:10.1039/D2RA02605H)."], "notes_on_the_results": {"notes": ["Relaxed Sr₂CdGe₂OS₆: space group P-42_1m, 24 atoms in the primitive cell, 23.57 Å³ per atom, 3.77 g/cm³", "Neighbours: Sr has 1 O at 2.77 Å and 7 S at 3.00 to 3.27 Å. Cd has 4 S at 2.49 Å [CdS₄ tetrahedron, angles 96 to 116°]. Ge has 1 O at 1.85 Å and 3 S (1 at 2.16 and 2 at 2.22 Å) [GeOS₃ tetrahedron, angles 100 to 118°]. O has 2 Ge at 1.85 Å (132° apart) and 2 Sr at 2.77 Å. S1 has 1 Ge at 2.16 Å and 3 Sr (2 at 3.12 and 1 at 3.27 Å). S2 has 1 Ge at 2.22 Å, 1 Cd at 2.49 Å (Ge–S–Cd 109°) and 2 Sr at 3.00 and 3.04 Å. The shortest Ge–Ge distance is 3.39 Å, Sr–Ge 3.72 Å and Cd–Ge 3.83 Å.", "Formation energy: −1.252 eV per atom, from fcc Sr (space group Fm-3m), hcp Cd (space group P6_3/mmc), Ge (space group Fd-3m), O₂ molecules and orthorhombic S₈ (space group Fddd).", "Magnetism: no moments survive from a start with parallel spins.", "Band gap (PBEsol): 2.33 eV, indirect, from Z to Γ. The least direct gap is 2.41 eV, at Γ."]}, "run_times": {"this_calculation": ["The learned potential PET-MAD, first guess at the structure, which DFT may not use (24 atoms): 12 s on 4 vCPUs (AMD EPYC).", "VASP, PBEsol single point, 2 runs (24 atoms): 82 s (8 k-points, spin-polarised, light settings) and 2.5 min (54 k-points) on 32 vCPUs (AMD EPYC).", "The learned potential PET-OMat, finite-difference Hessian to precondition DFT's relaxation (24 atoms): 10 s on 4 vCPUs (AMD EPYC).", "VASP, PBEsol relaxation (24 atoms, 8 k-points, 3 steps): 2.2 min on 32 vCPUs (Intel Xeon).", "VASP, PBEsol single point with band energies (24 atoms, 16 k-points, bands at 60 k-points): 4.5 min on 32 vCPUs (Intel Xeon).", "Together these used 5.6 vCPU-hours."]}}